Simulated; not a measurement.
{"formula": "CrCo", "space_group": "Pm-3m", "property": "plasma frequency and Fermi velocity", "method": {"name": "r²SCAN", "program": "The DFT code and BoltzTraP2 26.3.1", "known_error": "In our tests on 28 metals, its plasma frequencies missed the measured ones by 13% in the median and were mostly too high, most of all in the magnets Fe and FeSn, at 1.7 and 2.6 times the measured."}, "notes": ["BoltzTraP2 interpolated the bands from 693 irreducible k-points. The sums over the Fermi surface are at 300 K, without spin–orbit coupling. The plasma frequency is Drude's, unscreened. All electrons are taken to have one mean free path λ, which isn't calculated. Correlations that make electrons heavier are left out.", "These are the figures of the magnetic order that is given, and can change much with that order.", "The remaining notes are on the crystal's structure and ground state.", "r²SCAN puts the magnetic metals Cr, Fe and Co too low in energy beside many of their compounds, so one that has been made can seem unstable, most of all where that element is among its competing phases.", "r²SCAN can give a metal moments that are too large, or that the real one lacks, and can choose the wrong order."], "caution": "The crystal's structure or ground state is in some doubt; see the notes after the results.", "structure": {"cell": {"a": 2.835}, "sites": [["Cr", "1a", 0, 0, 0], ["Co", "1b", 0.5, 0.5, 0.5]], "relaxed_in": "r²SCAN", "starting_structure": "a calculated one from the Open Quantum Materials Database"}, "values": {"plasma_frequency_eV": 5.53, "rms_fermi_velocity_1e5_m_per_s": 4.72, "resistivity_times_mean_free_path_1e-16_ohm_m2": 8.02, "spin_polarisation_of_current_percent": 77}, "ground_state": {"method": "r²SCAN", "program": "dft", "energy_above_hull_meV_per_atom": 179, "magnetic_order": "ferromagnetic"}, "notes_on_the_results": {"notes": ["The mean plasma frequency is 5.20 eV for the majority spin and 1.87 eV for the minority spin, which add in squares. In these sums the two spins have 0.54 and 0.06 states per eV and atom, with root-mean-square velocities of 4.67 and 5.16 × 10⁵ m/s. With one relaxation time, the current's spin polarisation is 77%, in favour of the majority spin.", "The remaining notes are on the crystal's structure and ground state.", "The crystal's relaxation moved far from the starting structure.", "The crystal's relaxation began in space group Pmma with 4 atoms in the primitive cell, and ended within 0.03 Å of the higher symmetry of space group Pm-3m."]}, "run_times": {"this_property": ["r²SCAN single point with band energies, 3 runs (2 atoms, 9,248 k-points, spin-polarised): from 23 s (bands at 292 k-points) to 41 s (bands at 320 k-points) on 4 vCPUs (Intel Xeon), summing to 89 s.", "BoltzTraP2, band interpolation and Boltzmann transport, 2 runs (2 atoms, 8 bands): 16 s (693 irreducible k-points) and 18 s (292 irreducible k-points) on 4 vCPUs (Intel Xeon).", "Together these used 8.2 vCPU-minutes."]}}